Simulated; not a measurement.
{"formula": "Mn15SnO24", "space_group": "R-3", "property": "magnetic ground state among collinear orders", "method": {"name": "r²SCAN+U (U = 1.7 eV on Mn)", "program": "dft", "known_error": "On oxides and halides with a U in our tests, it told rightly whether a magnet has a net moment or is an antiferromagnet in 158 of 184, missed measured ordered moments by 0.3 μB on average, and gave an order to 10 of 11 that really have none. Its competing phases and elements may have used any of our builds. Put on one zero, their energies agreed within 0.13 meV per atom in nine of ten, but about one magnetic run in fifty ended in another state."}, "notes": ["The moments are spins alone, and a site's is that within a sphere whose radius is about 0.4 of its atom's shortest bond.", "A label such as Mn1 counts that element's sites, in the structure's order.", "The values with spin–orbit coupling rest on a further run, with no atom moved and the spins started along c. All the others leave it out.", "The polarisation is averaged over about 0.1 eV."], "caution": "Some of these results are doubtful; see the notes after them.", "values": {"magnetic_order": "ferromagnetic", "kind_of_order_is_decided_in_this_method": false, "net_moment_μB_per_formula_unit": 61.0, "magnetisation_T": 1.64, "site_moments_μB": {"Mn1": 3.45, "Mn2": 3.49, "Mn3": 3.45}, "spin_polarisation_at_fermi_level_percent": 100, "whole_band_gap_of_the_insulating_spin_eV": 4.47, "with_spin_orbit": {"sizes_of_spin_moments_μB": {"Mn": 3.46}, "net_spin_moment_μB_per_formula_unit": 60.98}, "without_it_on_the_same_k_points": {"sizes_of_spin_moments_μB": {"Mn": 3.46}, "net_spin_moment_μB_per_formula_unit": 61.0}, "list_of_orders": [{"order": "parallel spins", "energy_meV_per_magnetic_atom": 0}, {"order": "spins opposed in none of the Mn2–Mn3 pairs at 3.12 Å, half of the Mn3–Mn3 pairs at 3.12 Å, none of the Mn1–Mn2 pairs at 3.56 Å and none of the Mn1–Mn3 pairs at 3.61 Å", "energy_meV_per_magnetic_atom": 21}, {"order": "spins opposed in all of the Mn2–Mn3 pairs at 3.12 Å, all of the Mn3–Mn3 pairs at 3.12 Å, all of the Mn1–Mn2 pairs at 3.56 Å and none of the Mn1–Mn3 pairs at 3.61 Å", "energy_meV_per_magnetic_atom": 24}]}, "structure": {"cell": {"a": 13.439, "c": 8.306}, "sites": [["Mn", "9d", 0.5, 0, 0.5], ["Mn", "18f", 0.0117, 0.2418, 0.5246], ["Mn", "18f", 0.0716, 0.8929, 0.1396], ["Sn", "3b", 0, 0, 0.5], ["O", "18f", 0.0047, 0.2732, 0.7942], ["O", "18f", 0.025, 0.5343, 0.2521], ["O", "18f", 0.0531, 0.8824, 0.9023], ["O", "18f", 0.066, 0.9162, 0.3697]], "relaxed_in": "r²SCAN+U (U = 1.7 eV on Mn)", "starting_structure": "a guess, made by putting other elements into another crystal's structure, and relaxing or resizing it with learned potentials"}, "ground_state": {"method": "r²SCAN+U", "program": "dft", "energy_above_hull_meV_per_atom": 10}, "notes_on_the_results": {"notes": ["By their coarse meshes of k-points, the list's energies can be several meV off.", "This is the lowest state found from 14 collinear starts. The list's distances and energies, per Mn, are from rougher runs with fewer k-points, on the structure relaxed from parallel spins. With the two compared states relaxed and with the full k-points, the best other state of short period (spins opposed in all of the Mn2–Mn3 pairs at 3.12 Å, all of Mn3–Mn3 at 3.12 Å, all of Mn1–Mn2 at 3.56 Å and none of Mn1–Mn3 at 3.61 Å) lies 21 meV per Mn higher. An order that turns over less often, as with two layers up and two down, or unevenly, as with one spin in four, lies closer to parallel spins, at +17.9 meV per Mn with the full k-points, but isn't counted as the best other state. The list leaves out further states, from +38 up.", "The electrons with a U may settle in several states, and this is the lowest that a search found in this cell.", "It is a half-metal, with its gap in the minority spin.", "The crystal comes out as a metal with its U, which suits insulators: a U favours moments, and an order of charges or orbitals that would open a gap can be missed."]}}